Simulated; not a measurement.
{"series": "Guests making the same hops into vacancies of amorphous TaB₂, in which only the guest changes", "guest": "Mg", "host": "amorphous TaB₂", "what": "One Mg atom on a site of Ta, hopping into a vacancy of that site's element beside it. A real glass needn't diffuse by vacancies, which can close up, above all when it's warm.", "method": "Plane-wave PAW DFT in our DFT code, in neutral cells at the host's own lattice, with a Gaussian smearing of 0.1 eV and no vibrational terms. r²SCAN relaxed the atoms to about 0.025 eV/Å, and ran climbing-image elastic bands to 0.06, at the one k-point (¼, ¼, ¼) and without the program's default test that a top has only one unstable direction. Its energies are single points with a search for lower electronic states, on a shifted 2×2×2 mesh, with a smooth cutoff centred on 510 eV, and are extrapolated to no smearing. PBEsol and RPBE have the same structures, scaled to the host's volume in that functional, with no relaxation or search of their own, so a very low barrier can come out negative. They start from r²SCAN's state, or for a foreign guest from V to Ni afresh, with a moment on it.", "search": "The learned potential PET-MAD-S 1.6 tried 24 random vacancies, each with up to three of its nearest like atoms. 24 stayed open at both ends of a hop with a barrier, and each took its easiest such hop. r²SCAN ran 12 of them for the host's own atom, and these are among those that it confirmed. So they aren't a fair sample of all its sites, and probably favour that atom over a guest. A guest starts from that atom's band. The potential also relaxed three bowed paths for it, and r²SCAN ran the lowest that went another way, if that was about as low. Other neighbours' hops, and the vacancy's way back round the guest, weren't tried.", "definitions": "The substitution energy is that of exchanging a host atom for the guest, with both elements as reservoirs. It and the binding count from any lower state to which the host relaxed once its atom was put back (host_settled_by_eV). A vacancy's formation energy is against its own element too. The binding is positive where the guest makes the vacancy cheaper to form. The barrier is the path's top over its start. The activation over the host's own atom is the guest's barrier, less that atom's on the same hop and less the binding. An element's reference is its crystal, relaxed in each functional: hexagonal close-packed Mg; body-centred cubic Ta. A rate is (kT/h) exp(−barrier/kT), with that prefactor assumed, for a guest that is already at the start. It ignores the hop back, and so is no rate of diffusion. Neighbours lie within 0.45 Å of the sum of the two covalent radii. Charges and volumes are Bader's, and are null where the program warned of unstable basins at or beside the guest, and for Be, whose charges proved erratic. Moments are Hirshfeld's, and in a host that is otherwise no magnet a small one on the cell alone may be an artefact. atoms_near lists those within 3.6 Å of the guest, by their x, y and z from it in Å. band is at the one k-point, and gives each image's distance of the guest from its start in Å, and its energy in eV. Of the other bands, an unfinished one was usually stopped as too high, so its top is no saddle, and one to no well ends under 0.05 eV below its top. band's_warnings are the program's own codes. estimated_change_at_a_relaxed_volume_eV comes from the pressures and the bulk modulus, and isn't included in any value.", "lab_check": "This sort of host hasn't been checked. In metallic glasses, changes between guests in the main method's mean activation over the host's own atom missed those in measured activation energies of diffusion by 105% of their size.", "known_errors": "Sites differ, and one guest's barriers in one host scatter by a median 60% of their mean. A missed path leaves a barrier too high. Twice as many bowed paths from another seed moved 48 barriers by a mean of 0.000 eV (0.0% of their mean size). Going from the one k-point to the mesh moved 1309 barriers of voids and vacancies by a mean of 0.05 eV (5% of their mean size), and a 3×3×3 mesh then moved 16 voids' barriers by a mean of 0.02 eV (1% of their mean size). VASP's r²SCAN, on the same structures, differed from 23 barriers by a mean of 0.005 eV (0.5% of their mean size). The test of a top's order left 13 voids' barriers unchanged, 12 of them in metallic glasses. Three more, in trial cells of nitrides, gave no comparison, as the repeat found a lower start. No larger cell was tried.", "the_host": {"cells": "3 periodic cells with no surface, chosen from four or five for a low energy and no strong Bragg peak, though so small a cell can be partly ordered or demixed. Learned potentials quenched them from the melt (NEP89, under 1 GPa, at about 40 K/ps). The learned PET-MAD-S 1.6 annealed each briefly and kept whichever of 520 or more local disturbances, swaps of unlike atoms among them, lowered it, and r²SCAN relaxed it to about zero stress. Such a glass can still settle further, and a deposited film can be more porous, less pure or crystalline.", "atoms_in_a_cell": {"B": 80, "Ta": 40}, "in_r²SCAN_without_spin": {"density_g_cm3": 11.28, "one_cell's_rough_bulk_modulus_GPa": 250, "states_at_the_Fermi_level_per_eV_and_atom": 0.24, "mean_Bader_charges_e": {"B": -0.72, "Ta": 1.44}}}, "over_the_hops": {"on_Ta_sites": {"substitution_energy_eV": {"count": 4, "mean": {"r²SCAN": 1.29, "PBEsol": 1.51, "RPBE": 1.35}, "r²SCAN's_range": [1.03, 1.69], "r²SCAN's_standard_error": 0.16, "methods'_agreement_beyond_0.05_eV": {"on_each_member's_sign": {"agree": 4, "disagree": 0}, "on_each_pair's_order": {"agree": 5, "disagree": 0, "too_close_to_tell": 1}}}, "binding_to_the_vacancy_eV": {"count": 3, "mean": {"r²SCAN": 0.09, "PBEsol": 0.07, "RPBE": 0.08}, "r²SCAN's_range": [-0.05, 0.16], "r²SCAN's_standard_error": 0.07, "methods'_agreement_beyond_0.05_eV": {"on_each_member's_sign": {"agree": 2, "disagree": 0, "too_close_to_tell": 1}, "on_each_pair's_order": {"agree": 2, "disagree": 0, "too_close_to_tell": 1}}}, "barrier_eV": {"count": 3, "mean": {"r²SCAN": 0.79, "PBEsol": 0.79, "RPBE": 0.75}, "r²SCAN's_range": [0.6], "r²SCAN's_standard_error": 0.18, "methods'_agreement_beyond_0.05_eV": {"on_each_member's_sign": {"agree": 3, "disagree": 0}, "on_each_pair's_order": {"agree": 2, "disagree": 0, "too_close_to_tell": 1}}}, "activation_over_the_host's_own_atom_eV": {"count": 3, "mean": {"r²SCAN": -1.46, "PBEsol": -1.58, "RPBE": -1.43}, "r²SCAN's_range": [-1.54], "r²SCAN's_standard_error": 0.04, "methods'_agreement_beyond_0.05_eV": {"on_each_member's_sign": {"agree": 3, "disagree": 0}, "on_each_pair's_order": {"agree": 2, "disagree": 0, "too_close_to_tell": 1}}}}}, "hops": [{"hop": 1, "cell": 1, "between_sites_of": "Ta", "barrier_eV": {"r²SCAN": 0.6, "PBEsol": 0.69, "RPBE": 0.59}, "end_over_start_eV": {"r²SCAN": 0.02, "PBEsol": 0.09, "RPBE": 0.03}, "substitution_energy_eV": {"r²SCAN": 1.39, "PBEsol": 1.61, "RPBE": 1.41}, "binding_to_the_vacancy_eV": {"r²SCAN": 0.16, "PBEsol": 0.11, "RPBE": 0.13}, "activation_over_the_host's_own_atom_eV": {"r²SCAN": -1.45, "PBEsol": -1.58, "RPBE": -1.39}, "barrier_of_the_host's_own_atom_eV": {"r²SCAN": 1.9, "PBEsol": 2.16, "RPBE": 1.85}, "vacancy's_formation_energy_with_no_guest_eV": {"r²SCAN": 2.58, "PBEsol": 2.84, "RPBE": 2.42}, "log10_of_the_hop's_rate_per_s": {"100 °C": {"r²SCAN": 4.7, "PBEsol": 3.5, "RPBE": 4.9}, "400 °C": {"r²SCAN": 8.6, "PBEsol": 8.0, "RPBE": 8.7, "spread": 0.7}}, "in_r²SCAN": {"with_no_vacancy": {"distance_from_the_site_Å": 0.1, "neighbours": {"B": {"count": 8, "shortest_Å": 2.38, "mean_Å": 2.54}, "Ta": {"count": 7, "shortest_Å": 2.91, "mean_Å": 3.06}}, "charge_e": 1.67, "volume_Å³": 5.0, "moment_μB": 0.0}, "at_the_start": {"neighbours": {"B": {"count": 7, "shortest_Å": 2.42, "mean_Å": 2.5}, "Ta": {"count": 7, "shortest_Å": 2.88, "mean_Å": 3.16}}, "charge_e": 1.67, "volume_Å³": 5.2, "moment_μB": 0.0, "atoms_near": "B -1.25 -1.97 0.64; B -0.32 -1.44 1.94; B 1.44 1.96 0.20; B 1.38 -1.24 1.63; B 2.03 -1.42 0.08; B -0.04 2.39 0.99; B -1.71 2.01 0.54; B 1.34 -1.87 -1.43; B -2.46 -1.26 -0.42; B 0.28 0.66 -2.72; Ta -0.41 2.49 -1.38; Ta -0.86 -1.96 -2.04; Ta 0.55 0.62 2.96; B 1.18 -0.78 -2.74; Ta -2.64 0.68 -1.63; Ta 3.03 0.43 1.00; Ta 2.36 1.41 -1.81; Ta 0.65 -3.43 0.63"}, "at_the_top": {"neighbours": {"B": {"count": 6, "shortest_Å": 2.19, "mean_Å": 2.36}, "Ta": {"count": 4, "shortest_Å": 2.87, "mean_Å": 3.1}}, "charge_e": 1.64, "volume_Å³": 5.6, "moment_μB": 0.0, "atoms_near": "B -0.64 2.09 -0.22; B -0.15 -2.24 -0.09; B 0.81 -1.72 1.22; B -1.40 -1.53 -1.19; B 1.07 2.25 0.23; B -2.23 1.24 -0.14; Ta 1.72 0.35 2.27; Ta -1.59 0.48 -2.38; B 2.47 -1.44 0.86; B -1.87 -2.34 0.25; B 2.53 1.70 -0.49; B 0.09 -1.40 2.77; Ta 0.76 2.19 -2.13; B -1.88 2.61 -1.20; Ta 0.27 -2.13 -2.73; B 3.13 -1.63 -0.67"}, "moving_most_across_the_top": "the guest", "at_the_end": {"neighbours": {"B": {"count": 9, "shortest_Å": 2.31, "mean_Å": 2.47}, "Ta": {"count": 6, "shortest_Å": 2.95, "mean_Å": 3.23}}, "charge_e": 1.67, "volume_Å³": 5.2, "moment_μB": 0.0}, "jump_Å": 2.76, "neighbours_left_behind": 9, "other_atoms_that_moved_over_1_Å": [], "band": [[0.0, 0.0], [0.4, 0.18], [1.1, 0.52], [0.57], [1.7, 0.51], [2.1, 0.31], [2.4, 0.13], [2.8, -0.02]], "moved_with_spin": false, "rise_in_the_cell's_pressure_from_start_to_top_GPa": 0.82, "estimated_change_at_a_relaxed_volume_eV": {"barrier": 0.01}}}, {"hop": 2, "cell": 1, "between_sites_of": "Ta", "barrier_eV": {"PBEsol": 1.14, "RPBE": 1.12}, "end_over_start_eV": {"r²SCAN": 0.51, "PBEsol": 0.42, "RPBE": 0.47}, "substitution_energy_eV": {"r²SCAN": 1.03, "PBEsol": 1.31, "RPBE": 1.12}, "binding_to_the_vacancy_eV": {"r²SCAN": 0.16, "PBEsol": 0.16, "RPBE": 0.14}, "activation_over_the_host's_own_atom_eV": {"PBEsol": -1.5, "RPBE": -1.34}, "barrier_of_the_host's_own_atom_eV": {"r²SCAN": 2.4, "PBEsol": 2.49, "RPBE": 2.32}, "vacancy's_formation_energy_with_no_guest_eV": {"r²SCAN": 2.21, "PBEsol": 2.64, "RPBE": 2.1}, "log10_of_the_hop's_rate_per_s": {"100 °C": {"r²SCAN": -2.7, "PBEsol": -2.5, "RPBE": -2.2, "spread": 0.5}, "400 °C": {"r²SCAN": 4.5, "PBEsol": 4.6, "RPBE": 4.8, "spread": 0.3}}, "in_r²SCAN": {"with_no_vacancy": {"distance_from_the_site_Å": 0.2, "neighbours": {"B": {"count": 10, "shortest_Å": 2.29, "mean_Å": 2.47}, "Ta": {"count": 7, "shortest_Å": 2.94, "mean_Å": 3.19}}, "charge_e": 1.67, "volume_Å³": 4.7, "moment_μB": 0.0}, "at_the_start": {"neighbours": {"B": {"count": 9, "shortest_Å": 2.32, "mean_Å": 2.43}, "Ta": {"count": 5, "shortest_Å": 2.98, "mean_Å": 3.19}}, "charge_e": 1.68, "volume_Å³": 4.9, "moment_μB": 0.0, "atoms_near": "B 1.22 1.92 0.47; B -2.31 0.35 0.02; B 1.12 1.03 1.82; B 0.01 -2.12 -1.08; B 1.61 -1.41 -1.12; B 0.40 2.24 -0.90; B 0.49 -0.37 2.37; B -2.05 -0.76 1.30; B -0.65 -1.64 1.93; B 1.02 1.33 -2.19; B 2.26 0.10 -1.82; Ta -1.55 1.68 -1.91; B 2.65 1.09 0.97; B -1.27 -0.30 2.75; Ta 1.38 -2.40 1.28; Ta 0.34 -0.70 -3.09; Ta -2.15 -1.50 -1.82; B -2.69 1.97 0.24; Ta -1.71 -3.06 0.48"}, "at_the_top": {"neighbours": {"B": {"count": 8, "shortest_Å": 2.07, "mean_Å": 2.31}, "Ta": {"count": 3, "shortest_Å": 2.88, "mean_Å": 3.1}}, "charge_e": 1.66, "volume_Å³": 5.1, "moment_μB": 0.0, "atoms_near": "B -1.85 -0.60 -0.71; B 1.81 0.16 1.16; B 1.90 1.07 -0.21; B 0.98 1.39 -1.54; B -1.54 -1.64 0.65; B 1.07 -1.21 1.72; B -0.71 -1.13 2.08; B -2.30 1.02 -0.52; B -0.09 -2.47 1.26; Ta -0.95 0.84 -2.59; Ta 0.35 0.67 3.02; B 1.51 2.72 -0.66; B -1.19 2.16 2.12; Ta -2.60 0.21 2.02; B 1.62 0.50 -2.85; B 3.30 0.26 0.31; B 0.57 -2.91 -1.66; B 2.15 -2.20 -1.73; B -2.11 2.45 -1.49"}, "moving_most_across_the_top": "the guest", "at_the_end": {"neighbours": {"B": {"count": 7, "shortest_Å": 2.29, "mean_Å": 2.4}, "Ta": {"count": 6, "shortest_Å": 2.92, "mean_Å": 3.15}}, "charge_e": 1.68, "volume_Å³": 5.0, "moment_μB": 0.0}, "jump_Å": 2.4, "neighbours_left_behind": 9, "other_atoms_that_moved_over_1_Å": [], "band": [[0.0, 0.0], [0.3, 0.25], [0.8, 0.83], [1.2, 1.1], [1.6, 0.97], [1.9, 0.72], [2.1, 0.55], [2.4, 0.51]], "moved_with_spin": false, "rise_in_the_cell's_pressure_from_start_to_top_GPa": 0.39, "estimated_change_at_a_relaxed_volume_eV": {"barrier": 0.01}}}, {"hop": 3, "cell": 2, "between_sites_of": "Ta", "barrier_eV": {"r²SCAN": 0.61, "PBEsol": 0.53, "RPBE": 0.55}, "end_over_start_eV": {"r²SCAN": -0.18, "PBEsol": -0.24, "RPBE": -0.18}, "substitution_energy_eV": {"r²SCAN": 1.05, "PBEsol": 1.27, "RPBE": 1.12}, "binding_to_the_vacancy_eV": {"r²SCAN": -0.05, "PBEsol": -0.06, "RPBE": -0.04}, "activation_over_the_host's_own_atom_eV": {"r²SCAN": -1.54, "PBEsol": -1.67, "RPBE": -1.55}, "barrier_of_the_host's_own_atom_eV": {"r²SCAN": 2.2, "PBEsol": 2.27, "RPBE": 2.14}, "vacancy's_formation_energy_with_no_guest_eV": {"r²SCAN": 2.17, "PBEsol": 2.62, "RPBE": 2.06}, "log10_of_the_hop's_rate_per_s": {"100 °C": {"r²SCAN": 4.6, "PBEsol": 5.7, "RPBE": 5.4, "spread": 1.1}, "400 °C": {"r²SCAN": 8.6, "PBEsol": 9.2, "RPBE": 9.0, "spread": 0.6}}, "in_r²SCAN": {"with_no_vacancy": {"distance_from_the_site_Å": 0.1, "neighbours": {"B": {"count": 9, "shortest_Å": 2.15, "mean_Å": 2.44}, "Ta": {"count": 7, "shortest_Å": 2.88, "mean_Å": 3.16}}, "charge_e": 1.66, "volume_Å³": 4.8, "moment_μB": 0.0}, "at_the_start": {"neighbours": {"B": {"count": 8, "shortest_Å": 2.23, "mean_Å": 2.39}, "Ta": {"count": 5, "shortest_Å": 2.85, "mean_Å": 3.14}}, "charge_e": 1.66, "volume_Å³": 5.1, "moment_μB": 0.0}, "at_the_top": {"neighbours": {"B": {"count": 5, "shortest_Å": 2.1, "mean_Å": 2.42}, "Ta": {"count": 4, "shortest_Å": 2.66, "mean_Å": 3.03}}, "charge_e": 1.64, "volume_Å³": 5.5, "moment_μB": 0.0, "atoms_near": "B -0.81 -0.96 1.69; B 1.55 1.29 -1.03; B 1.89 1.38 0.77; B -0.63 -1.92 -1.68; B -2.13 0.87 -1.28; Ta -0.05 0.43 -2.62; B -1.96 -0.77 -1.70; B -1.55 0.47 2.22; B 2.04 -0.10 -2.03; B 2.64 -0.04 1.29; Ta 0.91 0.51 2.76; B 0.46 -1.88 2.28; B 0.80 2.46 1.53; Ta -2.83 -0.89 0.67; B -0.91 2.14 1.97; B 0.54 2.61 -1.62; B 2.03 -1.49 1.89; B 3.01 -1.52 0.41; Ta -1.11 -3.15 0.94; B 0.26 -3.32 -1.05; B 2.98 -1.48 -1.34"}, "moving_most_across_the_top": "the guest", "at_the_end": {"neighbours": {"B": {"count": 11, "shortest_Å": 2.28, "mean_Å": 2.49}, "Ta": {"count": 6, "shortest_Å": 2.91, "mean_Å": 3.2}}, "charge_e": 1.67, "volume_Å³": 5.0, "moment_μB": 0.0}, "jump_Å": 2.49, "neighbours_left_behind": 8, "other_atoms_that_moved_over_1_Å": [], "band": [[0.0, 0.0], [0.1, 0.02], [0.5, 0.2], [0.8, 0.43], [1.2, 0.58], [1.7, 0.4], [2.2, -0.02], [2.5, -0.14]], "moved_with_spin": false, "rise_in_the_cell's_pressure_from_start_to_top_GPa": 0.06, "estimated_change_at_a_relaxed_volume_eV": {"barrier": 0.0}}}, {"hop": 4, "cell": 3, "between_sites_of": "Ta", "no_barrier": "The guest hardly rests at its start, as its path rises by under 0.05 eV, on the band or in the single points.", "no_binding": "The pair falls from its start with hardly any barrier, so that is no resting place.", "substitution_energy_eV": {"r²SCAN": 1.69, "PBEsol": 1.84, "RPBE": 1.74}, "barrier_of_the_host's_own_atom_eV": {"r²SCAN": 1.09, "PBEsol": 0.97, "RPBE": 1.02}, "vacancy's_formation_energy_with_no_guest_eV": {"r²SCAN": 2.67, "PBEsol": 2.96, "RPBE": 2.54}, "in_r²SCAN": {"with_no_vacancy": {"distance_from_the_site_Å": 0.1, "neighbours": {"B": {"count": 9, "shortest_Å": 2.2, "mean_Å": 2.35}, "Ta": {"count": 6, "shortest_Å": 2.82, "mean_Å": 3.1}}, "charge_e": 1.65, "volume_Å³": 4.6, "moment_μB": 0.0}, "at_the_start": {"neighbours": {"B": {"count": 9, "shortest_Å": 2.28, "mean_Å": 2.42}, "Ta": {"count": 6, "shortest_Å": 3.02, "mean_Å": 3.24}}, "charge_e": 1.67, "volume_Å³": 5.1, "moment_μB": 0.0, "atoms_near": "B 0.07 1.11 1.99; B -1.41 0.33 1.77; B 2.06 -0.76 -0.74; B -0.86 -1.65 -1.40; B 0.78 -1.20 -1.90; B -2.02 0.64 -1.17; B -0.93 1.81 -1.33; B -1.61 -2.07 0.01; B -1.88 -1.25 1.44; Ta 2.43 -0.30 1.77; B 2.99 0.80 -0.39; Ta -0.83 0.20 -3.03; B 1.64 1.93 1.88; Ta -2.09 2.27 0.68; Ta 0.81 -3.06 -0.46; B 0.22 2.26 -2.42; B 1.14 -2.55 1.82; Ta -0.34 -1.10 3.20; Ta 2.25 0.68 -2.60"}}}], "run_times": ["r²SCAN relaxations and elastic bands in our DFT code, for a hop into a vacancy, 4 runs (119 atoms): 23 to 34 s each on one H200.", "searches for lower electronic states, and single points in r²SCAN, PBEsol and RPBE, in our DFT code, 7 runs (119 to 120 atoms): 27 to 85 s each on one H200.", "a search for paths on the learned potential PET-MAD-S 1.6, 4 runs (119 atoms): 542 to 772 s each on 4 vCPUs (AMD EPYC, Intel Xeon).", "r²SCAN relaxations and elastic bands in our DFT code, for a hop into a vacancy, 4 runs (119 atoms): 22 to 40 s each on one H100.", "searches for lower electronic states, and single points in r²SCAN, PBEsol and RPBE, in our DFT code, 8 runs (119 to 120 atoms): 26 to 90 s each on one H100.", "r²SCAN relaxations in our DFT code, of a guest on the host's site, 4 runs (120 atoms): 143 to 229 s each on 8 vCPUs (AMD EPYC, Intel Xeon).", "r²SCAN relaxation of an element's crystal in our DFT code, 2 runs (1 to 2 atoms): 7 to 11 s each on 8 vCPUs (AMD EPYC).", "PBEsol relaxation of an element's crystal in our DFT code, 2 runs (1 to 2 atoms): 6 to 8 s each on 8 vCPUs (AMD EPYC).", "RPBE relaxation of an element's crystal in our DFT code, 2 runs (1 to 2 atoms): 7 to 9 s each on 8 vCPUs (AMD EPYC)."]}